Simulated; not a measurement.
{"formula": "ZrCl2", "space_group": "R3m", "property": "relaxed structure and ground state", "method": {"name": "r²SCAN+D3", "program": "dft", "in_general": "The crystal is relaxed with density functional theory in a plane-wave PAW code, using r²SCAN+D3, with spin. That is r²SCAN, a meta-GGA functional, with the D3(BJ) correction for dispersion forces. DFT starts from a learned potential's guess (PET-MAD or PET-OMat) where that lies near the starting structure, and from the starting structure too where the guess goes far. A few collinear magnetic orders are tried wherever a moment survives, and the relaxation keeps the starting symmetry unless such an order lowers it. All this is at 0 K, for perfectly ordered crystals, without zero-point energy, spin–orbit coupling or a Hubbard U. D3 adds an attraction between pairs of atoms, whose strength goes by their elements and their numbers of neighbours. It is used with Becke–Johnson damping and without its three-body term. D4 has one, but its pair terms differ too, since they depend on charges and have other fitted numbers. In the binding between layers, chains or molecules, that difference outweighed the triples in about half of 38 crystals that we compared. For some elements the pairs' strength can change abruptly with the number of neighbours, which put steps of up to 75 meV per atom in the energies of their measured crystals as we scaled the cells. Such steps turned up with Cr, Mn, Fe, Co, Ni, Ge, Mo, Tc, Ru, Pd, In, Sn, W, Re, Tl and Pb, though seldom with some of them."}, "values": {"volume_Å3_per_atom": 21.41, "density_g_per_cm3": 4.19, "formation_energy_eV_per_atom": -2.021, "band_gap_eV": 1.03, "least_direct_gap_eV": 1.57, "magnetic_order": "none"}, "structure": {"cell": {"a": 3.389, "c": 19.378}, "sites": [["Zr", "3a", 0, 0, 0], ["Cl", "3a", 0, 0, 0.2451], ["Cl", "3a", 0, 0, 0.4216]], "relaxed_in": "r²SCAN+D3", "starting_structure": "a measured one from the Crystallography Open Database", "before_relaxation": {"space_group": "R3m", "cell": {"a": 3.382, "c": 19.38}, "sites": [["Zr", "3a", 0, 0, 0], ["Cl", "3a", 0, 0, 0.246], ["Cl", "3a", 0, 0, 0.421]]}}, "measured": ["Measured at an unlisted temperature: a = 3.382 Å and c = 19.380 Å (Vestnik Moskovskogo Universiteta, Khimiya 14, 67, 1973; COD 1530902). The relaxed volume is 0.4% larger. In the measured cell, the relaxed fractional coordinates put every atom within 0.02 Å of its measured place."], "notes_on_the_results": {"notes": ["Relaxed ZrCl₂: space group R3m, 3 atoms in the primitive cell, 21.41 Å³ per atom, 4.19 g/cm³", "Neighbours: Zr has 6 Cl at 2.60 Å and 6 Zr at 3.39 Å [ZrCl₆ trigonal prism]. Cl1 has 3 Zr at 2.60 Å. Cl2 has 3 Zr at 2.60 Å.", "The strongest bonds, judged by their lengths, form layers, and the shortest contact between those is Cl–Cl at 3.61 Å.", "Formation energy: −2.021 eV per atom, from ω-Zr (space group P6/mmm; r²SCAN+D3 puts this form 16 meV per atom lower than hcp Zr) and Cl₂ molecules.", "Magnetism: no moments. No lower state came from starting with parallel or opposed spins.", "Band gap (r²SCAN+D3): 1.03 eV, indirect, from a point near k = (0.34, 0.34, 0.14) to a point near k = (0.11, 0.12, 0.02). The least direct gap is 1.57 eV, at the zone-boundary point k = (0, 0, 1.5). Here k is in the reciprocal axes of the conventional cell."]}, "run_times": {"this_calculation": ["r²SCAN+D3 single point, 3 runs: from 2 s (3 atoms, 100 k-points, light settings) to 15 s (6 atoms, 50 k-points, spin-polarised, light settings) on 4 vCPUs (Intel Xeon), summing to 30 s.", "r²SCAN+D3 relaxation, 2 runs (3 atoms): 23 s (196 k-points, 9 steps) and 30 s (722 k-points, 4 steps) on 4 vCPUs (Intel Xeon).", "r²SCAN+D3 single point with band energies, 3 runs (3 atoms, 196 k-points): from 5 s (bands at 40 k-points) to 7 s (bands at 100 k-points) on 4 vCPUs (Intel Xeon), summing to 17 s.", "s-dftd3, D3 dispersion energies at several volumes (3 atoms): 2 s on 4 vCPUs (AMD EPYC).", "Together these used 6.8 vCPU-minutes."]}}